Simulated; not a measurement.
{"formula": "AgNi2Cl6", "space_group": "P-31m", "property": "band gap", "method": {"name": "HSE06, without phonons or spin–orbit coupling", "program": "dft", "known_error": "In our tests HSE06 and r²SCAN disagreed on which magnets are half-metals, as on Co₂MnSi and Co₂FeSi, and we have no test of one spin's gap against measurement."}, "notes": ["HSE06 exaggerates a metal's splitting of the spins, and can make a half-metal of one that really has no such gap, or no moments.", "The calculation keeps the crystal's symmetry, so it could miss a gap that needs orbitals or charges to order, or atoms to pair.", "The remaining notes are on the crystal's structure and ground state.", "r²SCAN+U can choose the wrong magnetic order, or give one to a crystal that really has none."], "caution": "The crystal's structure or ground state is in some doubt; see the notes after the results.", "structure": {"cell": {"a": 6.11, "c": 5.723}, "sites": [["Ag", "1a", 0, 0, 0], ["Ni", "2d", "1/3", "2/3", 0.5], ["Cl", "6k", 0.3529, 0, 0.2663]], "relaxed_in": "r²SCAN+U (U = 2.4 eV on Ni)", "starting_structure": "a calculated one from the Alexandria database"}, "values": {"band_gap_eV": 0.0, "gap_of_one_spin_eV": 3.95, "sizes_of_the_largest_moments_within_atomic_spheres_μB": {"Ni": 1.63, "Ag": 0.27}}, "ground_state": {"method": "r²SCAN+U", "program": "dft", "energy_above_hull_meV_per_atom": 57, "band_gap_eV": 0.0, "magnetic_order": "ferrimagnetic"}, "notes_on_the_results": {"notes": ["It is a half-metal in HSE06: the minority spin has a gap of 3.95 eV, with the Fermi level about 0.6 eV above the gap's lower edge.", "In r²SCAN+U it is a half-metal too.", "The remaining notes are on the crystal's structure and ground state.", "The Ni ions lie on a symmetry axis and, by a rough count from the net moment, may have their d level partly filled, and no run started from a Jahn–Teller distortion that alternates from ion to ion. So r²SCAN+U could have missed a gap that needs such a distortion, or an order of the orbitals or charges.", "The crystal comes out as a metal with its U, which suits insulators: a U favours moments, and an order of charges or orbitals that would open a gap can be missed."]}, "run_times": {"this_property": ["HSE06 single point with band energies, 2 runs (9 atoms, 96 k-points, bands at 7 k-points, spin-polarised): 51 to 97 s each on 16 vCPUs.", "PBEsol+U single point, 2 runs (9 atoms, 3×3×3 k-mesh, spin-polarised): 12 to 13 s each on 4 vCPUs (Intel Xeon).", "PBEsol+U search for the lowest filling of the orbitals (9 atoms, 3×3×3 k-mesh, spin-polarised, light settings): 30 s on 4 vCPUs (Intel Xeon).", "Together these used 43 vCPU-minutes."]}}